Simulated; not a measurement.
{"formula": "SrFe2C2", "space_group": "I4/mmm", "property": "Bader charges", "method": {"name": "r²SCAN, with Bader's analysis of the density", "program": "our DFT code", "known_error": "In our tests on over 100 crystals, our DFT code's and VASP's mean charges of an element differed by 0.01 e in the median, and by about 0.3 e at most, in perchlorates, where our DFT code's match a calculation with all the electrons."}, "notes": ["A Bader charge is not an oxidation state: in a salt it's usually smaller, and in an alloy it also counts how the atoms share the space.", "Our own script averages the atoms' charges, and gives any maximum of the density on a bond between two like atoms of a non-metal or metalloid to those atoms.", "Electrons between the atoms, as in an electride, count as an atom's unless the density has a maximum there.", "The remaining notes are on the crystal's structure and ground state.", "r²SCAN puts the magnetic metals Cr, Fe and Co too low in energy beside many of their compounds, so one that has been made can seem unstable, most of all where that element is among its competing phases.", "r²SCAN can give a metal moments that are too large, or that the real one lacks, and can choose the wrong order."], "values": {"mean_charges_e": {"Sr": 1.37, "Fe": 0.64, "C": -1.32}, "mean_basin_volumes_Å3": {"Sr": 17.8, "Fe": 10.0, "C": 13.5}}, "structure": {"cell": {"a": 3.527, "c": 10.436}, "sites": [["Sr", "2a", 0, 0, 0], ["Fe", "4d", 0, 0.5, 0.25], ["C", "4e", 0, 0, 0.323]], "relaxed_in": "r²SCAN", "starting_structure": "a calculated one, made by putting other elements into a structure from the Materials Project or the Crystallography Open Database and relaxing it with the learned potential PET-OMat"}, "ground_state": {"method": "r²SCAN", "program": "our DFT code", "energy_above_hull_meV_per_atom": 142, "magnetic_order": "antiferromagnetic"}, "run_times": {"this_property": ["Our DFT code, r²SCAN single point with Bader charges (5 atoms, 1,600 k-points, spin-polarised): 68 s on 4 vCPUs (AMD EPYC)."]}}